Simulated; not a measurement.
{"formula": "Nb6VAu", "space_group": "Cmmm", "property": "magnetic moments under pressure", "method": {"name": "r²SCAN, from cells of slightly less and more volume with the shape and atoms relaxed, at 0 K", "program": "dft", "known_error": "In our tests of r²SCAN on three strongly magnetic metals, the net moment's fall with pressure was within 12% of the measured one in two of them, but three times too small in YFe₂, and in 29 crystals whose d ln m/d ln V was 1 or more, another meta-GGA found no magnetic order in half, and typically differed by a factor of two in the rest."}, "notes": ["The values leave out spin–orbit coupling.", "The remaining notes are on the crystal's structure and ground state.", "r²SCAN can give a metal moments that are too large, or that the real one lacks, and can choose the wrong order."], "caution": "The crystal's structure or ground state is in some doubt; see the notes after the results.", "structure": {"cell": {"a": 6.623, "b": 9.312, "c": 4.484}, "sites": [["Nb", "4e", 0.25, 0.25, 0], ["Nb", "4h", 0.2285, 0, 0.5], ["Nb", "4j", 0, 0.2531, 0.5], ["V", "2a", 0, 0, 0], ["Au", "2b", 0.5, 0, 0]], "relaxed_in": "r²SCAN", "starting_structure": "a calculated one from the Alexandria database"}, "values": {"log_moment_slope_with_log_volume": 8.6, "hydrostatic_bulk_modulus_GPa": 176}, "ground_state": {"method": "r²SCAN", "program": "dft", "energy_above_hull_meV_per_atom": 63, "magnetic_order": "ferromagnetic", "kind_of_order_is_decided_in_this_method": false}, "notes_on_the_results": {"notes": ["With 2% less and more volume (steps of 0.02 in ln V), and the shape and atoms relaxed, in the same magnetic order, the pressure changes by +3.70 and −3.36 GPa, which is a bulk modulus of 176 GPa. Each 1% of volume changes a by 0.35%, b by 0.35% and c by 0.29%.", "The integral of the spin density's size, which is 0.11 μB per atom, changes by −13.61% when squeezed and by +20.78% when stretched, so d ln m/d ln V is 8.60. The net moment changes by −0.076 and +0.119 μB per formula unit.", "The remaining notes are on the crystal's structure and ground state.", "The magnetic order is undecided, since the lowest states are too close to rank with confidence."]}, "run_times": {"this_property": ["r²SCAN relaxation in a fixed cell, 8 runs (8 atoms, 648 k-points, spin-polarised): from 18 s (1 step) to 53 s (4 steps) on 16 vCPUs (Intel Xeon), summing to 5.1 min."]}}